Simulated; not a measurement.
{"series": "Ions by the loss of a monomer from the dimer of MI3, in the gas", "what_changes": "the central atom, M", "about": "These values are gathered from the members' own records, and the series may have further members that aren't given here. A pair of members is compared in the methods that have both. The methods disagree on it if two put it in opposite orders, each by more than any stated margin, and it's otherwise too close to tell if one is within that margin. Signs are counted likewise. A percentage is null where the mean size is within the margin. Agreement between methods doesn't show that they're right.", "quantities": [{"quantity": "the threshold at 0 K of dissociative ionisation, in eV", "methods_and_checks": ["A threshold is the least energy that an electron has to bring for the parts at rest, with no barrier or resonance calculated, and a negative one means that the step gives out energy. Single points in PySCF, in a triple-zeta basis with diffuse functions (quadruple zeta for CCSD(T)), on ωB97X-D3(BJ) structures, with a shared spin–orbit shift and, unless the value is vertical, zero-point energy. A member may never have been made. Each ion has the lowest form that any start reached. Other isomers weren't searched for, and may lie lower. The check that follows covers only the members that are marked as within it. On 16 measured thresholds of dissociative ionisation (of halomethanes, three hydrides and three carbonyls), ωB97M-V is off by a mean of 0.25 eV (2.1%), which passes the limit of 3% that was set beforehand, as do its trends."], "members": [{"member": "e⁻ + [AlI3]2 → AlI3⁺ + AlI3 + 2 e⁻", "ωB97M-V": 10.51, "PBE0-D3(BJ)": 10.45, "r²SCAN-D4": 10.18, "B2GP-PLYP-D3(BJ)": 10.51, "CCSD(T)": 10.37}, {"member": "e⁻ + [GaI3]2 → GaI3⁺ + GaI3 + 2 e⁻", "ωB97M-V": 10.14, "PBE0-D3(BJ)": 10.08, "r²SCAN-D4": 9.89, "B2GP-PLYP-D3(BJ)": 10.24}, {"member": "e⁻ + [InI3]2 → InI3⁺ + InI3 + 2 e⁻", "ωB97M-V": 10.28, "PBE0-D3(BJ)": 10.15, "r²SCAN-D4": 10.0, "B2GP-PLYP-D3(BJ)": 10.4}], "agreement": {"margin": 0.05, "all methods": {"on_each_member's_sign": {"agree": 3, "disagree": 0}, "on_each_pair's_order": {"agree": 3, "disagree": 0}}, "PBE0-D3(BJ) against ωB97M-V": {"on_each_member's_sign": {"agree": 3, "disagree": 0}, "on_each_pair's_order": {"agree": 3, "disagree": 0}, "mean_difference": -0.0833, "mean_absolute_difference_as_percent_of_the_mean_size": 0.8, "mean_absolute_difference_in_changes_between_members_as_percent_of_their_mean_size": 18.9}, "r²SCAN-D4 against ωB97M-V": {"on_each_member's_sign": {"agree": 3, "disagree": 0}, "on_each_pair's_order": {"agree": 3, "disagree": 0}, "mean_difference": -0.287, "mean_absolute_difference_as_percent_of_the_mean_size": 2.8, "mean_absolute_difference_in_changes_between_members_as_percent_of_their_mean_size": 21.6}, "B2GP-PLYP-D3(BJ) against ωB97M-V": {"on_each_member's_sign": {"agree": 3, "disagree": 0}, "on_each_pair's_order": {"agree": 3, "disagree": 0}, "mean_difference": 0.0733, "mean_absolute_difference_as_percent_of_the_mean_size": 0.7, "mean_absolute_difference_in_changes_between_members_as_percent_of_their_mean_size": 32.4}}}, {"quantity": "the threshold at 0 K of dissociative attachment, with the electron on what remains, in eV", "methods_and_checks": ["A threshold is the least energy that an electron has to bring for the parts at rest, with no barrier or resonance calculated, and a negative one means that the step gives out energy. Single points in PySCF, in a triple-zeta basis with diffuse functions (quadruple zeta for CCSD(T)), on ωB97X-D3(BJ) structures, with a shared spin–orbit shift and, unless the value is vertical, zero-point energy. A member may never have been made. Each ion has the lowest form that any start reached. Other isomers weren't searched for, and may lie lower. Thresholds of attachment aren't checked against measurements."], "members": [{"member": "e⁻ + [AlI3]2 → AlI3⁻ + AlI3", "ωB97M-V": -0.58, "PBE0-D3(BJ)": -0.61, "r²SCAN-D4": -0.88, "B2GP-PLYP-D3(BJ)": -0.47, "CCSD(T)": -0.77}, {"member": "e⁻ + [GaI3]2 → GaI3⁻ + GaI3", "ωB97M-V": -1.38, "PBE0-D3(BJ)": -1.29, "r²SCAN-D4": -1.52, "B2GP-PLYP-D3(BJ)": -1.07}, {"member": "e⁻ + [InI3]2 → InI3⁻ + InI3", "ωB97M-V": -1.42, "PBE0-D3(BJ)": -1.4, "r²SCAN-D4": -1.62, "B2GP-PLYP-D3(BJ)": -1.13}], "agreement": {"margin": 0.05, "all methods": {"on_each_member's_sign": {"agree": 3, "disagree": 0}, "on_each_pair's_order": {"agree": 2, "disagree": 0, "too_close_to_tell": 1}}, "PBE0-D3(BJ) against ωB97M-V": {"on_each_member's_sign": {"agree": 3, "disagree": 0}, "on_each_pair's_order": {"agree": 2, "disagree": 0, "too_close_to_tell": 1}, "mean_difference": 0.0267, "mean_absolute_difference_as_percent_of_the_mean_size": 4.1, "mean_absolute_difference_in_changes_between_members_as_percent_of_their_mean_size": 14.3}, "r²SCAN-D4 against ωB97M-V": {"on_each_member's_sign": {"agree": 3, "disagree": 0}, "on_each_pair's_order": {"agree": 2, "disagree": 0, "too_close_to_tell": 1}, "mean_difference": -0.213, "mean_absolute_difference_as_percent_of_the_mean_size": 18.9, "mean_absolute_difference_in_changes_between_members_as_percent_of_their_mean_size": 19.0}, "B2GP-PLYP-D3(BJ) against ωB97M-V": {"on_each_member's_sign": {"agree": 3, "disagree": 0}, "on_each_pair's_order": {"agree": 2, "disagree": 0, "too_close_to_tell": 1}, "mean_difference": 0.237, "mean_absolute_difference_as_percent_of_the_mean_size": 21.0, "mean_absolute_difference_in_changes_between_members_as_percent_of_their_mean_size": 23.8}}}]}